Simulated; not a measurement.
{"series": "H2* + Cl* → HCl* + H* on CoSi₂(111)", "what_changes": "the layer that covers the face", "about": "These values are gathered from the members' own records, and the series may have further members that aren't given here. A pair of members is compared in the methods that have both. The methods disagree on it if two put it in opposite orders, each by more than any stated margin, and it's otherwise too close to tell if one is within that margin. Signs are counted likewise. A percentage is null where the mean size is within the margin. Agreement between methods doesn't show that they're right.", "quantities": [{"quantity": "the top above the reactants, in eV", "methods_and_checks": ["Plane-wave PAW DFT. rev-vdW-DF2 made the structures and vibrations, from starts that learned potentials proposed, and r²SCAN+rVV10, optB88-vdW and RPBE are single points on those structures. optB88-vdW is close kin to rev-vdW-DF2, so their agreement shows little. RPBE has no dispersion, so it binds large fragments too weakly, to the slab and to each other. A star marks what is adsorbed. Energies are electronic, with no zero-point energy unless they say so. PET-MAD ran with D3 dispersion. A covered cell keeps its whole layer, and no barrier to getting through that is counted. Against 15 barriers of small molecules on Ru, Rh, Ir and NiAl, derived from measurements (three are those of functionals that match molecular beams, one of them RPBE), the mean absolute error was 0.41 eV (46% of the mean size) in rev-vdW-DF2, 0.50 (55%) in r²SCAN+rVV10, 0.35 (39%) in optB88-vdW and 0.16 (18%) in RPBE. On average rev-vdW-DF2 put the 7 from the gas 0.56 eV (77%) too low, the 5 splittings on the surface 0.29 eV (31%) too low and the 3 recombinations 0.28 eV (22%) too high. In rev-vdW-DF2, 29 differences between them of over 0.2 eV (0.87 on average) were 58% off, and 86% had the right sign. So rev-vdW-DF2 missed our pass mark (0.2 eV and 25%, with differences under 50% off and 85% right in sign). RPBE met it. Trends between faces are barely tested. No measured case had a halogen, a precursor or a large ligand, or was on Mo or a silicide. That check is of clean faces. Among spectators only two values were checked, water's binding among O on Ru and CO's barrier to burning among O on Rh (with 0.44 of a layer, against the measured 0.5), and the mean absolute error was 0.18 eV (20% of the mean size) in rev-vdW-DF2, 0.33 (37%) in r²SCAN+rVV10, 0.18 (21%) in optB88-vdW and 0.27 (30%) in RPBE. These are too few for a pass."], "members": [{"member": "none", "rev-vdW-DF2": 1.11, "r²SCAN+rVV10": 1.16, "optB88-vdW": 1.15, "RPBE": 1.15}, {"member": "Cl*, 11 in the cell, or 9.9 a nm²", "note": "Its own record lists doubts. ", "rev-vdW-DF2": 2.26, "r²SCAN+rVV10": 1.88, "optB88-vdW": 2.53, "RPBE": 2.46}], "agreement": {"margin": 0.05, "all methods but RPBE": {"on_each_member's_sign": {"agree": 2, "disagree": 0}, "on_each_pair's_order": {"agree": 1, "disagree": 0}}, "all methods": {"on_each_member's_sign": {"agree": 2, "disagree": 0}, "on_each_pair's_order": {"agree": 1, "disagree": 0}}, "r²SCAN+rVV10 against rev-vdW-DF2": {"on_each_member's_sign": {"agree": 2, "disagree": 0}, "on_each_pair's_order": {"agree": 1, "disagree": 0}, "mean_difference": -0.165, "mean_absolute_difference_as_percent_of_the_mean_size": 12.8, "mean_absolute_difference_in_changes_between_members_as_percent_of_their_mean_size": 37.4}, "optB88-vdW against rev-vdW-DF2": {"on_each_member's_sign": {"agree": 2, "disagree": 0}, "on_each_pair's_order": {"agree": 1, "disagree": 0}, "mean_difference": 0.155, "mean_absolute_difference_as_percent_of_the_mean_size": 9.2, "mean_absolute_difference_in_changes_between_members_as_percent_of_their_mean_size": 20.0}, "RPBE against rev-vdW-DF2": {"on_each_member's_sign": {"agree": 2, "disagree": 0}, "on_each_pair's_order": {"agree": 1, "disagree": 0}, "mean_difference": 0.12, "mean_absolute_difference_as_percent_of_the_mean_size": 7.1, "mean_absolute_difference_in_changes_between_members_as_percent_of_their_mean_size": 13.9}}}]}